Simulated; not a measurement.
{"formula": "Sc2Fe3Al9", "space_group": "C2/c", "property": "magnetic ground state among collinear orders", "method": {"name": "r²SCAN", "program": "dft", "known_error": "On metals of V to Ni other than oxides and halides in our tests, it told rightly whether a magnet has a net moment or is an antiferromagnet in 82 of 96, made strong magnets' net moments 14% too large on average, and gave moments to 13 of 22 that have no magnetic order. Its competing phases and elements may have used any of our builds. Put on one zero, their energies agreed within 0.13 meV per atom in nine of ten, but about one magnetic run in fifty ended in another state."}, "notes": ["The moments are spins alone, and a site's is that within a sphere whose radius is about 0.4 of its atom's shortest bond.", "A label such as Fe1 counts that element's sites, in the structure's order.", "r²SCAN puts the magnetic metals Cr, Fe and Co too low in energy beside many of their compounds, so one that has been made can seem unstable, most of all where that element is among its competing phases.", "Plain r²SCAN's moments in the antiferromagnetic metals that we tested were about right where the measured ones are large, but 1 to 2 μB too high where those are about 2 μB or less. Plain r²SCAN also gives moments, small or large, to many metals that have no magnetic order."], "caution": "Some of these results are doubtful; see the notes after them.", "structure": {"cell": {"a": 12.837, "b": 7.259, "c": 10.109, "beta": 115.03}, "sites": [["Sc", "8f", 0.172, 0.0774, 0.2486], ["Fe", "4c", 0.25, 0.25, 0], ["Fe", "8f", 0.0867, 0.2403, 0.5042], ["Al", "4e", 0, 0.3448, 0.25], ["Al", "8f", 0.0586, 0.0806, 0.9253], ["Al", "8f", 0.0991, 0.4136, 0.0505], ["Al", "8f", 0.1101, 0.3122, 0.749], ["Al", "8f", 0.225, 0.4121, 0.4296]], "relaxed_in": "r²SCAN", "starting_structure": "a calculated one from the Alexandria database"}, "values": {"magnetic_order": "antiferromagnetic", "kind_of_order_is_decided_in_this_method": true, "net_moment_μB_per_formula_unit": 0.0, "site_moments_μB": {"Fe1": [1.87, -1.87], "Fe2": [1.63, -1.63], "Al1": [0.03, -0.03]}, "list_of_orders": [{"order": "the ground state's order (spins opposed in all of the Fe1–Fe2 pairs at 4.16 Å, all of the Fe2–Fe2 pairs at 4.17 Å and none at 4.21 Å)", "energy_meV_per_magnetic_atom": -9.1}, {"order": "parallel spins", "energy_meV_per_magnetic_atom": 0}, {"order": "spins opposed in all of the Fe1–Fe2 pairs at 4.16 Å, half of the Fe2–Fe2 pairs at 4.17 Å and all at 4.21 Å", "energy_meV_per_magnetic_atom": 10.9}]}, "ground_state": {"method": "r²SCAN", "program": "dft", "energy_above_hull_meV_per_atom": 59}, "notes_on_the_results": {"notes": ["By their coarse meshes of k-points, the list's energies can be several meV off.", "Spins are opposed in all of the Fe2–Fe2 pairs at 4.12 Å and in all of the Fe1–Fe2 pairs at 4.14 Å. The spins form alternating (010) layers, 3.6 Å apart.", "This is the lowest state found from 25 collinear starts. The list's distances and energies, per Fe, are from rougher runs with fewer k-points, on the structure relaxed from parallel spins. With the two compared states relaxed and with the full k-points, this state lies 21 meV per Fe below parallel spins. The list leaves out further states, from +19.9 up.", "This order ends lower than in the list, after a relaxation that shifts atoms by up to 0.05 Å."]}}